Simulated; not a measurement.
{"formula": "Zn4P6N12S", "space_group": "I-43m", "property": "surface energy and band edges", "of": {"face": "(2 1 1)", "terminations": ["half a plane of N, with N at 0.30 Å and 3 Zn at 0.72 Å beneath it as cut", "half a plane of N, with 2 P at 0.67 Å beneath it as cut"]}, "method": {"name": "r²SCAN on a slab, with HSE06 for the band edges that are marked so", "program": "dft", "known_error": "In our tests on ten faces, ionisation energies were on average 0.4 eV off in HSE06 and 0.8 in r²SCAN, and up to 1.1 and 1.7 too low (MgO), and seven faces' affinities 0.3 and 0.4 eV off on average, and up to 0.9 and 1.2; the surface energy is untested."}, "notes": ["The band edges given are the crystal's own.", "Broken P–N bonds may be left dangling, and a face that rebonds can have a far lower energy and other band edges.", "The surface stress is rough: in our test on one face of a metal, it went from 0.8 to 1.9 N/m with the mesh and the thickness.", "The cut leaves half of one plane on each side, and a face that ends in a whole plane can have very different values.", "The cut breaks 4.9 P–N (1.63 Å), 4.9 Zn–N (2.02 Å) and 1.2 Zn–S (2.35 Å) bonds per nm², for the two new faces together.", "The slab's two sides differ, so its energy and stress are their means, and any pair of numbers is in the order of the terminations.", "The slab is bare and stoichiometric. A learned potential (PET-OMat) chose its cut and starting positions, from which r²SCAN relaxed it, with its middle held. A reconstruction may have been missed.", "The remaining notes are on the crystal's structure and ground state.", "The gap in r²SCAN is typically 20 to 30% too narrow, by our tests."], "caution": "Some of these results are doubtful; see the notes after them.", "values": {"mean_surface_energy_J_per_m2": 2.13, "ionisation_energy_eV": [7.22, 7.03], "electron_affinity_eV": [2.43, 2.23], "ionisation_energy_hse06_eV": [7.85, 7.53], "electron_affinity_hse06_eV": [2.02, 1.7], "work_function_eV": [6.42, 6.23], "mean_tensile_surface_stress_averaged_over_directions_N_per_m": -0.1, "outer_atoms_move_out_from_slab_middle_A": [{"N": 0.1}, {"N": -0.24}]}, "structure": {"cell": {"a": 8.176}, "sites": [["Zn", "8c", 0.1658, 0.1658, 0.1658], ["P", "12d", 0.25, 0.5, 0], ["N", "24g", 0.1401, 0.1401, 0.41], ["S", "2a", 0, 0, 0]], "relaxed_in": "r²SCAN", "starting_structure": "a calculated one from the Materials Project", "slab": {"atoms": 138, "thickness_A": 20.0, "surface_cell": {"a": 7.08, "b": 11.56, "gamma": 90.0}}}, "ground_state": {"method": "r²SCAN", "program": "dft", "energy_above_hull_meV_per_atom": 0, "magnetic_order": "none"}, "notes_on_the_results": {"notes": ["Relaxing moves Zn atoms by up to 2.4 Å, so the values are of a face that has rearranged, and may no longer end as it was cut.", "The slab has no gap, because its faces have states of their own or charge passes between them. Moments or a larger reconstruction could open a gap and lower the energy.", "HSE06 was run on a mesh that is coarse for a slab with no gap, so its band edges are less sure."]}, "run_times": {"this_property": ["The learned potential PET-OMat, first guess at the structure, which DFT may not use (23 atoms): 8 s on 4 vCPUs (AMD EPYC).", "The learned potential PET-OMat, screening and relaxations of candidate slabs, 5 runs: from 2.1 min (at most 128 atoms, 1 face) to 8.9 min (at most 128 atoms, 6 faces) on 16 vCPUs (AMD EPYC), summing to 25 min.", "r²SCAN single point, 16 runs: from 14 s (69 atoms, 9 k-points, cell with vacuum) to 8.8 min (138 atoms, 40 k-points, cell with vacuum) on 16 vCPUs, summing to 32 min.", "r²SCAN single point, 5 runs: from 14 s (23 atoms, 54 k-points) to 72 s (46 atoms, 30 k-points) on 4 vCPUs (Intel Xeon), summing to 3.2 min.", "r²SCAN relaxation in a fixed cell, 7 runs (cell with vacuum): from 15 s (69 atoms, 4 k-points, 7 steps) to 5.5 min (138 atoms, 24 k-points, 9 steps) on 16 vCPUs, summing to 16 min.", "r²SCAN single point with band energies, 2 runs (cell with vacuum): 1.9 min (115 atoms, 9 k-points, bands at 16 k-points) and 3.1 min (138 atoms, 6 k-points, bands at 17 k-points) on 16 vCPUs (Intel Xeon).", "r²SCAN single point with band energies (23 atoms, 3×3×3 k-mesh, bands at 1 k-point): 6 s on 4 vCPUs (AMD EPYC).", "HSE06 single point with band energies (23 atoms, 3×3×3 k-mesh, bands at 4 k-points): 27 s on 16 vCPUs (Intel Xeon).", "HSE06 single point, 3 runs (cell with vacuum): from 58 s (92 atoms, 2 k-points) to 3.9 min (92 atoms, 6 k-points) on 16 vCPUs, summing to 6.2 min.", "Together these used 23 vCPU-hours.", "These runs were for 5 cuts of its faces together."]}}